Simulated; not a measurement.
{"material": "amorphous Mg₀.₈Si₀.₂O₁.₂ on monolayer MoSe₂", "family": "amorphous insulators on monolayer channels", "design": {"channel": "MoSe2", "host": "Mg", "guest": "Si", "share": 0.2, "nitrogen": 0}, "what": "one periodic stack of amorphous Mg₀.₈Si₀.₂O₁.₂ and monolayer MoSe₂, with two interfaces", "formula": "Mg56Mo12H8O88Se24Si14", "method": "A stack is periodic, with one perfect trigonal prismatic sheet of 12 formula units between the two faces of a film of the insulator. The film was melted and quenched alone by the learned potential PET-MAD, with every mass set to 25 u, and four hydrogens on each face, which extra anions balance (two H₂O in an oxide). Restraints kept it within 21 Å, the anions apart, and each hydrogen on an anion near its face. That potential, with D3's dispersion, laid the sheet on the film and set the stack's height. Then r²SCAN+rVV10 relaxed its atoms for up to about eight steps at Γ, and r²SCAN at one other k-point lined up the sheet and the film's middle by the potentials at their atoms. The insulator's edges are medians over 6 cells of the glass alone, which PET-MAD quenched and r²SCAN relaxed. They are from PBE0 with 1/ε∞ of exact exchange, in one snapshot of PET-MAD's zero-point and 300 K vibrations. The sheet is cut from the 2H crystal, as r²SCAN+rVV10 relaxes that. Its edges are the free sheet's in HSE06, each moved as spin–orbit coupling moves r²SCAN's. The code is our DFT code, but for the crystal, the spin–orbit shifts and the glass's ε∞, which are VASP's.", "check_against_measurements": {"summary": "This method failed its check, against 20 barriers for holes by photoemission on MoS₂ and WS₂ of one or more layers. A change of insulator was 1.31 eV off (root mean square), where 0.5 was allowed and predicting no change gives 1.28. The values were 1.0 eV off, and the worst, one each of TiO₂ and ZnO, 2.5 eV. Three changes of channel on silica were 0.95 eV off, against 0.57. Six conduction edges by internal photoemission were from 0.4 eV too low to 1.4 eV too high. These figures are from before hydrogen was tethered to the anions in the melt. The channel's gap, which the barrier for electrons subtracts, is unchecked, as are the density, the permittivity and the bonds.", "properties": {}}, "caveats": ["The barriers rest on the dipoles of the film's faces, which the potential and the assumed amount of hydrogen set, and the standard errors leave that out. The potential feels no long-range field, and nothing keeps a film unpolarised. So a stack's barriers are for the film's middle, between faces whose own can differ by 2 eV. An insulator that is grown on a sheet may meet it quite differently, and its screening of the sheet's gap isn't included.", "A stack has a gap if r²SCAN gives it over 0.3 eV at its one k-point. The others are averaged in, and the mean is unsound if they are the majority.", "By our own rule, a cell is partly crystallised if its cations' strongest Bragg peak is over half a perfect crystal's. Glassy ones have 0.15 to 0.4 of it, and some lie between.", "The hybrid's gaps of these glasses can miss those of real films by about 2 eV either way. Silica's is 9.9 eV against a measured 8.9 (Afanas'ev and Stesmans, 2000).", "The quick quench leaves defects in some films, such as molecules of water, or silicon with under four anions."], "this_stack": {"electron_barrier_ev": 2.718, "hole_barrier_ev": 2.097, "r2scan_gap_at_one_k_point_ev": 1.656}, "mean_of_all_stacks": {"electron_barrier_ev": 2.784, "hole_barrier_ev": 2.032, "percent_with_a_gap": 100.0}, "partly_crystallised": false, "strongest_bragg_peak_of_the_cations": 0.268, "closest_pair_across_without_hydrogen": {"atoms": "Se–O", "angstrom": 3.01}, "hydrogens_on_no_anion": 0, "oxygens_with_two_or_more_hydrogens": 0, "silicons_with_under_four_anions": 0, "quench_ps": 14.4, "structure_from_learned_potential": {"lattice_angstrom": [[11.46, 0.0, 0.0], [-5.73, 9.924, 0.0], [0.0, 0.0, 26.575]], "sites_fractional": [["Mo", 0.1523, 0.6838, 0.0543], ["Se", 0.82, 0.3504, 0.9903], ["Se", 0.8191, 0.351, 0.1144], ["Mo", 0.3189, 0.0184, 0.0543], ["Se", 0.9877, 0.6844, 0.9911], ["Se", 0.9846, 0.6836, 0.1159], ["Mo", 0.1528, 0.1851, 0.0531], ["Se", 0.8222, 0.853, 0.9906], ["Se", 0.819, 0.851, 0.1149], ["Mo", 0.3191, 0.5175, 0.0534], ["Se", 0.9866, 0.1848, 0.9906], ["Se", 0.986, 0.1843, 0.1153], ["Mo", 0.4862, 0.8512, 0.0538], ["Se", 0.1535, 0.519, 0.9912], ["Se", 0.1526, 0.5168, 0.1162], ["Mo", 0.4854, 0.3511, 0.0522], ["Se", 0.1541, 0.0185, 0.9914], ["Se", 0.1517, 0.0186, 0.1157], ["Mo", 0.6538, 0.6861, 0.052], ["Se", 0.3187, 0.3513, 0.9904], ["Se", 0.3203, 0.3512, 0.1152], ["Mo", 0.82, 0.0184, 0.0528], ["Se", 0.4852, 0.6842, 0.9911], ["Se", 0.4874, 0.6843, 0.1154], ["Mo", 0.6535, 0.1838, 0.0528], ["Se", 0.3179, 0.8523, 0.9932], ["Se", 0.3198, 0.8513, 0.1166], ["Mo", 0.8206, 0.518, 0.0524], ["Se", 0.4854, 0.1831, 0.9909], ["Se", 0.4885, 0.1865, 0.1144], ["Mo", 0.9868, 0.851, 0.0533], ["Se", 0.6535, 0.5177, 0.9899], ["Se", 0.653, 0.5196, 0.1128], ["Mo", 0.987, 0.3512, 0.0531], ["Se", 0.6517, 0.0166, 0.9906], ["Se", 0.6536, 0.018, 0.1157], ["O", 0.1076, 0.5075, 0.5578], ["Mg", 0.0948, 0.3292, 0.4037], ["O", 0.895, 0.441, 0.7345], ["O", 0.9788, 0.5794, 0.6215], ["O", 0.5653, 0.6167, 0.7838], ["O", 0.0591, 0.9487, 0.6577], ["O", 0.2954, 0.6234, 0.2518], ["O", 0.1322, 0.754, 0.552], ["O", 0.9299, 0.2133, 0.3663], ["Mg", 0.9518, 0.5259, 0.4469], ["O", 0.3575, 0.3888, 0.7408], ["O", 0.2169, 0.9624, 0.2324], ["O", 0.6017, 0.0298, 0.6109], ["Mg", 0.5018, 0.9643, 0.8605], ["O", 0.2166, 0.0761, 0.4146], ["Mg", 0.699, 0.9973, 0.6747], ["Mg", 0.9109, 0.2726, 0.2946], ["Si", 0.4754, 0.9143, 0.3906], ["Mg", 0.72, 0.3988, 0.7617], ["Mg", 0.9165, 0.8244, 0.3966], ["Mg", 0.1328, 0.4519, 0.8109], ["Si", 0.5306, 0.884, 0.5801], ["Mg", 0.4286, 0.6972, 0.6788], ["Mg", 0.8138, 0.9739, 0.5744], ["Si", 0.2736, 0.5126, 0.2953], ["Mg", 0.1938, 0.902, 0.4411], ["Mg", 0.1452, 0.1603, 0.5222], ["Mg", 0.7438, 0.9326, 0.4404], ["Mg", 0.5797, 0.0214, 0.7613], ["O", 0.3614, 0.894, 0.8048], ["O", 0.5205, 0.9007, 0.5205], ["Si", 0.3149, 0.2342, 0.429], ["O", 0.4664, 0.2789, 0.4104], ["O", 0.3753, 0.4522, 0.2942], ["Mg", 0.4986, 0.7272, 0.4808], ["Mg", 0.6796, 0.5701, 0.8295], ["O", 0.2614, 0.3238, 0.3993], ["O", 0.455, 0.9922, 0.248], ["O", 0.9056, 0.0142, 0.508], ["O", 0.4979, 0.1299, 0.8681], ["Mg", 0.6188, 0.3276, 0.4531], ["O", 0.8915, 0.5796, 0.3061], ["Mg", 0.9988, 0.6256, 0.7635], ["O", 0.0551, 0.1018, 0.3187], ["Mg", 0.7637, 0.2121, 0.3941], ["O", 0.3671, 0.5674, 0.5221], ["Mg", 0.8335, 0.4209, 0.6602], ["O", 0.6891, 0.7032, 0.8755], ["O", 0.8133, 0.6175, 0.7742], ["O", 0.1212, 0.1209, 0.8523], ["O", 0.7816, 0.387, 0.4137], ["Mg", 0.2036, 0.6448, 0.3884], ["Mg", 0.9258, 0.2855, 0.7262], ["O", 0.9044, 0.3975, 0.238], ["O", 0.1234, 0.9868, 0.5478], ["O", 0.0598, 0.2633, 0.4832], ["O", 0.0304, 0.6428, 0.3875], ["Si", 0.5121, 0.2231, 0.8217], ["Mg", 0.7619, 0.5056, 0.3642], ["Mg", 0.4313, 0.2361, 0.7197], ["O", 0.0386, 0.8449, 0.3404], ["O", 0.7042, 0.3439, 0.6068], ["Si", 0.9046, 0.1565, 0.4986], ["O", 0.1292, 0.6172, 0.8109], ["O", 0.3154, 0.8396, 0.4057], ["Si", 0.3997, 0.5238, 0.7753], ["O", 0.7065, 0.7626, 0.4786], ["Mg", 0.1016, 0.546, 0.668], ["O", 0.6059, 0.3976, 0.3223], ["O", 0.3036, 0.4554, 0.8246], ["O", 0.8509, 0.9515, 0.3814], ["O", 0.7924, 0.1245, 0.4566], ["O", 0.5789, 0.4908, 0.5752], ["Mg", 0.895, 0.8077, 0.752], ["Mg", 0.2235, 0.2616, 0.8008], ["O", 0.8532, 0.8114, 0.5882], ["O", 0.3, 0.9815, 0.6047], ["O", 0.3537, 0.097, 0.3148], ["O", 0.6468, 0.4989, 0.4811], ["O", 0.3374, 0.027, 0.7083], ["Mg", 0.2842, 0.9974, 0.7796], ["Mg", 0.4159, 0.9604, 0.656], ["Mg", 0.9394, 0.8543, 0.5177], ["O", 0.1567, 0.7133, 0.3003], ["O", 0.3124, 0.9634, 0.5013], ["O", 0.1065, 0.847, 0.8759], ["O", 0.8118, 0.0622, 0.2926], ["O", 0.1458, 0.2292, 0.5883], ["O", 0.5487, 0.0787, 0.4053], ["O", 0.6136, 0.3842, 0.8272], ["O", 0.6174, 0.2306, 0.5113], ["Mg", 0.6308, 0.043, 0.2897], ["O", 0.501, 0.5748, 0.4344], ["Mg", 0.4988, 0.4008, 0.2674], ["O", 0.3797, 0.7887, 0.8906], ["O", 0.0037, 0.819, 0.4573], ["O", 0.3534, 0.6201, 0.748], ["Mg", 0.4103, 0.4903, 0.3717], ["O", 0.5512, 0.8546, 0.4243], ["Mg", 0.1788, 0.4611, 0.4972], ["Mg", 0.2196, 0.7685, 0.8567], ["O", 0.9644, 0.3476, 0.6576], ["Mg", 0.6515, 0.5896, 0.7156], ["O", 0.8125, 0.7592, 0.6857], ["Mg", 0.1531, 0.8771, 0.6954], ["Si", 0.9011, 0.8785, 0.6451], ["O", 0.9071, 0.5349, 0.5213], ["O", 0.0298, 0.2679, 0.7842], ["Mg", 0.456, 0.4517, 0.5164], ["Mg", 0.504, 0.0459, 0.4855], ["O", 0.6272, 0.409, 0.7009], ["Mg", 0.7121, 0.4447, 0.5443], ["O", 0.6526, 0.9722, 0.8228], ["Mg", 0.5276, 0.2154, 0.3515], ["O", 0.8615, 0.9129, 0.8003], ["Si", 0.9117, 0.0698, 0.3387], ["O", 0.7489, 0.6476, 0.3974], ["O", 0.0853, 0.8766, 0.7687], ["O", 0.4284, 0.2169, 0.231], ["Mg", 0.3462, 0.4214, 0.6664], ["O", 0.3211, 0.2702, 0.4892], ["O", 0.3098, 0.5839, 0.3514], ["Mg", 0.6462, 0.6675, 0.6057], ["Si", 0.0285, 0.7006, 0.3317], ["O", 0.1093, 0.4122, 0.2941], ["O", 0.8538, 0.9921, 0.6459], ["Si", 0.3657, 0.0635, 0.2566], ["O", 0.5284, 0.6002, 0.6656], ["O", 0.3696, 0.2648, 0.6523], ["Si", 0.0256, 0.5943, 0.5637], ["Mg", 0.1708, 0.0408, 0.3418], ["Mg", 0.0352, 0.3073, 0.6002], ["Mg", 0.351, 0.8026, 0.2813], ["O", 0.711, 0.2301, 0.3157], ["Mg", 0.297, 0.6047, 0.583], ["O", 0.8633, 0.1837, 0.555], ["O", 0.5099, 0.8908, 0.7029], ["Mg", 0.0894, 0.5517, 0.2559], ["Mg", 0.6695, 0.8122, 0.8234], ["Si", 0.2223, 0.9215, 0.552], ["Mg", 0.8507, 0.08, 0.7941], ["O", 0.5784, 0.1942, 0.7707], ["Mg", 0.6979, 0.1987, 0.5701], ["O", 0.495, 0.8971, 0.3313], ["Mg", 0.0267, 0.9316, 0.8337], ["Mg", 0.2861, 0.739, 0.7608], ["O", 0.3923, 0.787, 0.6103], ["Si", 0.6579, 0.6227, 0.4468], ["Mg", 0.7483, 0.406, 0.2737], ["O", 0.6536, 0.4528, 0.2224], ["O", 0.2586, 0.5275, 0.6489], ["O", 0.6296, 0.8232, 0.5864], ["O", 0.7694, 0.1086, 0.733], ["O", 0.3625, 0.1909, 0.7976], ["Mg", 0.556, 0.3675, 0.6309], ["O", 0.1514, 0.708, 0.7091], ["Mg", 0.2109, 0.111, 0.6208], ["O", 0.1118, 0.4949, 0.4365], ["H", 0.1497, 0.9894, 0.2337], ["H", 0.7061, 0.5356, 0.2046], ["H", 0.8835, 0.3667, 0.2036], ["H", 0.4694, 0.2317, 0.1979], ["H", 0.1137, 0.8715, 0.9109], ["H", 0.7222, 0.7284, 0.9091], ["H", 0.1777, 0.1373, 0.8813], ["H", 0.3918, 0.7395, 0.9172]]}, "structure_after_r2scan": {"lattice_angstrom": [[11.46, 0.0, 0.0], [-5.73, 9.924, 0.0], [0.0, 0.0, 26.575]], "sites_fractional": [["Mo", 0.1215, 0.7126, 0.0557], ["Se", 0.7889, 0.3796, 0.9917], ["Se", 0.7867, 0.3771, 0.1166], ["Mo", 0.2872, 0.0448, 0.0554], ["Se", 0.9544, 0.7118, 0.9932], ["Se", 0.9539, 0.7116, 0.1182], ["Mo", 0.1215, 0.2123, 0.0551], ["Se", 0.789, 0.879, 0.9926], ["Se", 0.7882, 0.8799, 0.1177], ["Mo", 0.2881, 0.5449, 0.0559], ["Se", 0.9553, 0.2127, 0.9922], ["Se", 0.9542, 0.212, 0.1174], ["Mo", 0.4544, 0.8785, 0.0549], ["Se", 0.1228, 0.5469, 0.9929], ["Se", 0.1206, 0.545, 0.1183], ["Mo", 0.4544, 0.3795, 0.0547], ["Se", 0.1212, 0.0451, 0.9927], ["Se", 0.1213, 0.046, 0.118], ["Mo", 0.6223, 0.7125, 0.0552], ["Se", 0.2875, 0.3792, 0.9924], ["Se", 0.2882, 0.3781, 0.1181], ["Mo", 0.7879, 0.0457, 0.0546], ["Se", 0.4553, 0.7106, 0.9938], ["Se", 0.4555, 0.7129, 0.1181], ["Mo", 0.622, 0.2115, 0.0536], ["Se", 0.2874, 0.8794, 0.9931], ["Se", 0.2888, 0.8789, 0.118], ["Mo", 0.7875, 0.5449, 0.0551], ["Se", 0.4533, 0.2117, 0.9918], ["Se", 0.4567, 0.2128, 0.1155], ["Mo", 0.9548, 0.8789, 0.0556], ["Se", 0.6213, 0.5451, 0.9924], ["Se", 0.6207, 0.5463, 0.117], ["Mo", 0.9548, 0.3789, 0.0547], ["Se", 0.6205, 0.0437, 0.9915], ["Se", 0.6214, 0.0459, 0.1171], ["O", 0.1131, 0.4995, 0.5589], ["Mg", 0.0996, 0.3221, 0.4059], ["O", 0.8999, 0.4312, 0.7355], ["O", 0.9852, 0.5731, 0.6221], ["O", 0.5718, 0.6118, 0.7847], ["O", 0.0677, 0.9437, 0.6571], ["O", 0.3068, 0.6188, 0.2497], ["O", 0.1423, 0.7464, 0.5525], ["O", 0.9402, 0.2088, 0.3647], ["Mg", 0.959, 0.53, 0.4459], ["O", 0.3619, 0.3849, 0.7419], ["O", 0.2256, 0.9707, 0.2274], ["O", 0.6099, 0.0243, 0.6106], ["Mg", 0.5039, 0.9596, 0.8614], ["O", 0.2196, 0.0678, 0.4151], ["Mg", 0.7079, 0.9935, 0.6741], ["Mg", 0.9195, 0.2663, 0.2926], ["Si", 0.4826, 0.9082, 0.3893], ["Mg", 0.7252, 0.3892, 0.7625], ["Mg", 0.9236, 0.8147, 0.3955], ["Mg", 0.137, 0.4462, 0.8124], ["Si", 0.5388, 0.8786, 0.5796], ["Mg", 0.4384, 0.6934, 0.6789], ["Mg", 0.8211, 0.9648, 0.5731], ["Si", 0.2799, 0.5055, 0.293], ["Mg", 0.2019, 0.8952, 0.4408], ["Mg", 0.1497, 0.1498, 0.5213], ["Mg", 0.7517, 0.9264, 0.4392], ["Mg", 0.5871, 0.0135, 0.7617], ["O", 0.3662, 0.8881, 0.8054], ["O", 0.5315, 0.896, 0.5199], ["Si", 0.32, 0.2267, 0.4288], ["O", 0.471, 0.2698, 0.4098], ["O", 0.3839, 0.4477, 0.2931], ["Mg", 0.5055, 0.7212, 0.48], ["Mg", 0.6864, 0.5647, 0.8296], ["O", 0.2658, 0.3155, 0.3988], ["O", 0.458, 0.9838, 0.2458], ["O", 0.9128, 0.0062, 0.5063], ["O", 0.5008, 0.1253, 0.8708], ["Mg", 0.6255, 0.322, 0.4524], ["O", 0.8915, 0.5744, 0.3034], ["Mg", 0.0029, 0.6153, 0.7633], ["O", 0.0632, 0.0946, 0.3161], ["Mg", 0.7728, 0.2085, 0.393], ["O", 0.3741, 0.5615, 0.5219], ["Mg", 0.8418, 0.413, 0.6601], ["O", 0.6896, 0.6944, 0.8765], ["O", 0.8205, 0.6121, 0.7746], ["O", 0.1333, 0.1213, 0.8534], ["O", 0.7886, 0.3829, 0.4129], ["Mg", 0.2114, 0.6365, 0.3901], ["Mg", 0.9333, 0.2777, 0.7267], ["O", 0.9097, 0.3907, 0.2355], ["O", 0.1281, 0.9754, 0.5451], ["O", 0.066, 0.2565, 0.4828], ["O", 0.0393, 0.6305, 0.3817], ["Si", 0.5188, 0.2179, 0.8234], ["Mg", 0.7672, 0.4985, 0.3625], ["Mg", 0.438, 0.2322, 0.7199], ["O", 0.0454, 0.8367, 0.339], ["O", 0.7114, 0.337, 0.607], ["Si", 0.9107, 0.1485, 0.4977], ["O", 0.1345, 0.6122, 0.8122], ["O", 0.3223, 0.8327, 0.4044], ["Si", 0.4062, 0.5209, 0.7759], ["O", 0.7145, 0.7559, 0.4776], ["Mg", 0.1105, 0.5396, 0.6675], ["O", 0.6112, 0.3883, 0.3211], ["O", 0.3107, 0.455, 0.8258], ["O", 0.862, 0.9467, 0.3806], ["O", 0.7998, 0.1186, 0.4553], ["O", 0.5853, 0.4837, 0.5757], ["Mg", 0.9037, 0.8034, 0.7532], ["Mg", 0.2314, 0.2601, 0.8011], ["O", 0.8607, 0.8041, 0.5882], ["O", 0.3074, 0.9782, 0.6038], ["O", 0.3568, 0.0833, 0.3145], ["O", 0.6504, 0.4917, 0.4808], ["O", 0.3458, 0.0218, 0.7079], ["Mg", 0.2937, 0.9946, 0.7787], ["Mg", 0.4241, 0.9562, 0.6546], ["Mg", 0.9447, 0.8407, 0.5161], ["O", 0.1564, 0.7079, 0.2913], ["O", 0.321, 0.955, 0.5007], ["O", 0.1103, 0.8453, 0.8775], ["O", 0.8192, 0.0551, 0.2917], ["O", 0.1522, 0.2197, 0.5874], ["O", 0.5561, 0.0725, 0.4036], ["O", 0.6215, 0.3787, 0.829], ["O", 0.6244, 0.2252, 0.5109], ["Mg", 0.6382, 0.0368, 0.289], ["O", 0.5069, 0.57, 0.4328], ["Mg", 0.5091, 0.3993, 0.2667], ["O", 0.3728, 0.7954, 0.8991], ["O", 0.0089, 0.7983, 0.4559], ["O", 0.3619, 0.6184, 0.7485], ["Mg", 0.4131, 0.4821, 0.3709], ["O", 0.5587, 0.8488, 0.423], ["Mg", 0.1836, 0.4543, 0.4982], ["Mg", 0.221, 0.7674, 0.8563], ["O", 0.9728, 0.34, 0.6581], ["Mg", 0.661, 0.5842, 0.716], ["O", 0.8226, 0.756, 0.6866], ["Mg", 0.1601, 0.8711, 0.6951], ["Si", 0.9093, 0.8732, 0.6449], ["O", 0.9136, 0.5304, 0.5218], ["O", 0.0368, 0.2622, 0.7859], ["Mg", 0.4611, 0.4437, 0.5171], ["Mg", 0.5129, 0.04, 0.4846], ["O", 0.6312, 0.4003, 0.7024], ["Mg", 0.7184, 0.4378, 0.5441], ["O", 0.655, 0.9628, 0.8247], ["Mg", 0.5315, 0.2064, 0.3508], ["O", 0.8691, 0.9079, 0.8021], ["Si", 0.9214, 0.0644, 0.3373], ["O", 0.755, 0.6396, 0.3968], ["O", 0.0946, 0.8757, 0.7694], ["O", 0.4466, 0.2154, 0.2337], ["Mg", 0.3553, 0.4178, 0.6668], ["O", 0.3266, 0.2631, 0.4889], ["O", 0.3083, 0.5724, 0.3497], ["Mg", 0.6532, 0.6607, 0.6058], ["Si", 0.0334, 0.6922, 0.3271], ["O", 0.1169, 0.4039, 0.2878], ["O", 0.8615, 0.9866, 0.645], ["Si", 0.3717, 0.0574, 0.2558], ["O", 0.5381, 0.5952, 0.6667], ["O", 0.3768, 0.2603, 0.6528], ["Si", 0.0324, 0.5875, 0.5642], ["Mg", 0.1757, 0.0325, 0.3419], ["Mg", 0.0392, 0.2944, 0.6005], ["Mg", 0.3551, 0.7953, 0.28], ["O", 0.72, 0.2245, 0.3142], ["Mg", 0.3042, 0.6, 0.5829], ["O", 0.869, 0.1741, 0.5544], ["O", 0.5184, 0.8863, 0.7024], ["Mg", 0.0992, 0.5442, 0.2497], ["Mg", 0.6767, 0.8057, 0.8235], ["Si", 0.2298, 0.9139, 0.5513], ["Mg", 0.8574, 0.0745, 0.7955], ["O", 0.5861, 0.1854, 0.7738], ["Mg", 0.7052, 0.1925, 0.5695], ["O", 0.5007, 0.8907, 0.3298], ["Mg", 0.0378, 0.9329, 0.8338], ["Mg", 0.291, 0.7338, 0.7609], ["O", 0.3996, 0.7832, 0.6096], ["Si", 0.6628, 0.6153, 0.4458], ["Mg", 0.7531, 0.397, 0.2722], ["O", 0.6617, 0.4497, 0.2193], ["O", 0.2695, 0.5249, 0.6493], ["O", 0.636, 0.816, 0.5867], ["O", 0.7771, 0.1, 0.7341], ["O", 0.3709, 0.187, 0.798], ["Mg", 0.5635, 0.3609, 0.6313], ["O", 0.1552, 0.7001, 0.7097], ["Mg", 0.2204, 0.106, 0.6205], ["O", 0.1171, 0.4902, 0.438], ["H", 0.1556, 0.9912, 0.2352], ["H", 0.7224, 0.54, 0.2083], ["H", 0.8847, 0.3574, 0.2017], ["H", 0.4827, 0.2313, 0.1998], ["H", 0.124, 0.8745, 0.912], ["H", 0.7342, 0.727, 0.9081], ["H", 0.1997, 0.1342, 0.8783], ["H", 0.3906, 0.7226, 0.9039]]}, "definitions": "The barrier for holes is the channel's valence edge less the insulator's, and that for electrons is the insulator's conduction edge less the channel's. By our own rule, the glass's valence edge passes over one filled level for every 20 anions, which in oxides usually puts it 0.2 to 0.7 eV under the highest, and with nitrogen can put it further. Its conduction edge passes over up to as many empty levels that are spread over fewer than ten atoms.", "run_times": ["r²SCAN and HSE06 on the channel in our DFT code, 2 runs (3 to 12 atoms): 10 to 58 s each on 16 vCPUs (AMD EPYC).", "melt, quench and vibrations of the glass with PET-MAD, 6 runs (132 atoms): 2,830 to 3,625 s each on 4 vCPUs (AMD EPYC).", "r²SCAN relaxation of the glass in our DFT code, 6 runs (132 atoms): 139 to 285 s each on 16 vCPUs (AMD EPYC, Intel Xeon).", "levels of the glass in our DFT code, once with HSE06 and twice with dielectric-dependent PBE0, 6 runs (132 atoms): 309 to 537 s each on 16 vCPUs (AMD EPYC, Intel Xeon).", "melt and quench of the film with PET-MAD, 16 runs (166 atoms): 2,121 to 3,254 s each on 4 vCPUs (AMD EPYC).", "relaxation of the sheet on the film with PET-MAD and D3, 16 runs (202 atoms): 334 to 892 s each on 4 vCPUs (AMD EPYC, Intel Xeon).", "r²SCAN+rVV10 relaxation of the stack in our DFT code, 16 runs (202 atoms): 70 to 158 s each on 16 vCPUs (AMD EPYC, Intel Xeon)."]}